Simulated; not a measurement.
{"formula": "SiO2", "space_group": "P3_221", "property": "surface energy and band edges", "of": {"face": "(0 1 -1 1)", "termination": "O, with Si at 0.84 Å beneath it as cut"}, "method": {"name": "r²SCAN on a slab, with HSE06 for the band edges that are marked so", "program": "dft", "known_error": "In our tests on ten faces, ionisation energies were on average 0.4 eV off in HSE06 and 0.8 in r²SCAN, and up to 1.1 and 1.7 too low (MgO), and seven faces' affinities 0.3 and 0.4 eV off on average, and up to 0.9 and 1.2; the surface energy is untested."}, "notes": ["The band edges are the crystal's own, and leave out the face's states in the gap.", "The cut breaks 5.9 Si–O (1.62 Å) bonds per nm², for the two new faces together.", "The slab is bare and stoichiometric. A learned potential (PET-OMat) chose its cut and starting positions, from which r²SCAN relaxed it, with its middle held. A reconstruction may have been missed.", "The remaining notes are on the crystal's structure and ground state.", "The gap in r²SCAN is typically 20 to 30% too narrow, by our tests."], "caution": "Some of these results are doubtful; see the notes after them.", "structure": {"cell": {"a": 4.922, "c": 5.417}, "sites": [["Si", "3a", 0.4692, 0, "2/3"], ["O", "6c", 0.1446, 0.7313, 0.5485]], "relaxed_in": "r²SCAN", "starting_structure": "a measured one from the Crystallography Open Database", "slab": {"atoms": 54, "thickness_A": 20.1, "surface_cell": {"a": 4.92, "b": 7.32, "gamma": 109.6}}}, "values": {"surface_energy_J_per_m2": 1.14, "ionisation_energy_eV": 8.35, "electron_affinity_eV": 1.75, "ionisation_energy_hse06_eV": 9.22, "electron_affinity_hse06_eV": 1.44, "gap_at_face_eV": 6.23, "empty_surface_states_below_conduction_bottom_eV": 0.37, "tensile_surface_stress_averaged_over_directions_N_per_m": 1.3, "outer_atoms_move_out_from_slab_middle_A": {"O": -0.29}}, "measured": ["Measured on SiO2 (amorphous): electron affinity 0.9 eV (298 K).", "Measured on SiO2 (phase not stated): electron affinity 0.9 eV.", "Measured on SiO2 (amorphous): ionisation energy 9.4 eV.", "Measured on SiO2 (quartz, P3121): mean surface energy 0.78 J/m² (powder)."], "ground_state": {"method": "r²SCAN", "program": "dft", "energy_above_hull_meV_per_atom": 0, "magnetic_order": "none"}, "notes_on_the_results": {"notes": ["Relaxing forms new Si–O bonds of 1.67 Å in place of severed ones.", "It moves O atoms by up to 2.0 Å, so the values are of a face that has rearranged, and may no longer end as it was cut.", "The surface energy isn't converged with thickness: a thinner slab gives 1.26 J/m².", "The gap is wider than any in our tests, so the band edges may be off by more than in those.", "The surface stress isn't converged with thickness: a thinner slab gives 0.8 N/m."]}, "run_times": {"this_property": ["The learned potential PET-OMat, first guess at the structure, which DFT may not use (9 atoms): 11 s on 4 vCPUs (Intel Xeon).", "The learned potential PET-OMat, screening and relaxations of candidate slabs, 3 runs (at most 128 atoms): from 1.9 min (1 face) to 16 min (15 faces) on 16 vCPUs (AMD EPYC), summing to 20 min.", "r²SCAN relaxation in a fixed cell, 6 runs (cell with vacuum): from 31 s (27 atoms, 16 k-points, 8 steps) to 2.2 min (54 atoms, 16 k-points, 6 steps) on 16 vCPUs (AMD EPYC), summing to 6.7 min.", "r²SCAN single point, 4 runs (cell with vacuum): from 10 s (36 atoms, 15 k-points) to 19 s (54 atoms, 15 k-points) on 16 vCPUs (AMD EPYC), summing to 54 s.", "r²SCAN single point, 8 runs: from 3 s (9 atoms, 5×5×5 k-mesh) to 27 s (27 atoms, 20 k-points, cell with vacuum) on 4 vCPUs (AMD EPYC), summing to 2.1 min.", "r²SCAN single point with band energies, 3 runs (cell with vacuum): from 38 s (36 atoms, 25 k-points, bands at 24 k-points) to 71 s (54 atoms, 15 k-points, bands at 26 k-points) on 16 vCPUs (AMD EPYC), summing to 2.6 min.", "r²SCAN single point with band energies, 2 runs (9 atoms, bands at 1 k-point): 3 s (4×4×4 k-mesh) and 3 s (72 k-points) on 4 vCPUs (AMD EPYC).", "HSE06 single point with band energies (9 atoms, 4×4×4 k-mesh, bands at 3 k-points): 9 s on 16 vCPUs (AMD EPYC).", "HSE06 single point, 3 runs (9 k-points, cell with vacuum): from 50 s (27 atoms) to 2.6 min (36 atoms) on 16 vCPUs, summing to 5.7 min.", "Together these used 9.8 vCPU-hours.", "These runs were for 3 cuts of its faces together."]}}